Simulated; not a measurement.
{"formula": "KBO2", "space_group": "R-3c", "property": "phonon spectrum", "method": {"name": "harmonic phonons by finite displacements in r²SCAN", "program": "The DFT code for the forces and phonopy 4.13 for the interpolation, with our own scripts for the force constants and sums", "known_error": "In our tests of r²SCAN on insulators without moments, the highest optical frequency at Γ, without any longitudinal shift, was typically 1.3% from the measured one (91 crystals) and the entropy at 298 K 1.2% (62), with nine in ten within about 6 and 4%, but one soft polar mode was 30% too low."}, "notes": ["The force constants are from frozen waves at 4 distinct wavevectors, on a superlattice that is at least 14 Å across.", "The LO–TO splitting is from Born charges and ε∞ found by perturbation theory with r²SCAN.", "The sums over the modes are given whether or not the crystal survives to each temperature, and leave out anharmonicity and thermal expansion.", "An instability between the calculated wavevectors could be missed, as could a weak one to a uniform strain.", "The Debye temperature is that of a Debye spectrum with the same mean frequency, and can lie far from the usual one, which rests on the sound waves.", "The dispersion's lines are in the reciprocal axes of the conventional cell, and run from Γ up to the wave that doubles the primitive cell. A point with * is interpolated, which is least sure for the lowest branches, and can make a real mode imaginary. At ζ = 0 the longitudinal modes have their shift for that direction.", "Wavevectors q are in the reciprocal axes of the conventional cell. After ≡ comes the shortest equivalent one.", "The remaining notes are on the crystal's structure and ground state.", "The gap in r²SCAN is typically 20 to 30% too narrow, by our tests."], "structure": {"cell": {"a": 12.755, "c": 7.241}, "sites": [["K", "18e", 0.4391, 0, 0.25], ["B", "18e", 0.1132, 0, 0.25], ["O", "18e", 0.2163, 0, 0.25], ["O", "18e", 0.8917, 0, 0.25]], "relaxed_in": "r²SCAN", "starting_structure": "a measured one from the Crystallography Open Database"}, "values": {"has_imaginary_modes": false, "highest_frequency_cm-1": 1550, "optical_frequencies_at_gamma_cm-1": [58, 86, 99, 99, 107, 107, 111, 111, 115, 119, 124, 124, 129, 129, 133, 133, 139, 156, 156, 157, 165, 169, 173, 184, 184, 186, 191, 191, 196, 200, 200, 202, 202, 376, 376, 387, 387, 470, 470, 472, 472, 607, 607, 609, 610, 698, 698, 715, 715, 720, 756, 772, 772, 956, 956, 962, 962, 1078, 1078, 1204, 1204, 1226, 1226, 1427, 1427, 1440, 1440, 1538, 1548], "frequencies_at_zone_boundary_cm-1": {"q = (0, 1/2, 1) ≡ (1/2, 1/2, 0)": [47, 67, 72, 78, 82, 94, 95, 106, 107, 111, 113, 117, 121, 122, 125, 127, 137, 137, 148, 150, 154, 162, 163, 163, 163, 165, 171, 178, 179, 191, 194, 198, 199, 204, 208, 223, 374, 380, 382, 387, 471, 473, 473, 475, 607, 609, 611, 613, 698, 699, 714, 715, 720, 758, 771, 772, 955, 957, 958, 961, 1078, 1078, 1204, 1205, 1232, 1271, 1431, 1432, 1467, 1493, 1530, 1550], "q = (1/2, 0, 1/2)": [54, 54, 71, 71, 95, 95, 102, 102, 103, 103, 111, 111, 117, 117, 123, 123, 135, 135, 142, 142, 153, 153, 164, 164, 171, 171, 180, 180, 186, 186, 193, 193, 201, 201, 230, 230, 377, 377, 384, 384, 472, 472, 473, 473, 608, 608, 610, 610, 707, 707, 707, 707, 746, 746, 772, 772, 957, 957, 959, 959, 1078, 1078, 1215, 1215, 1229, 1229, 1431, 1431, 1456, 1456, 1538, 1538], "q = (0, 0, 3/2) ≡ (0, 1, 1/2)": [79, 79, 79, 79, 86, 86, 92, 92, 108, 108, 108, 108, 128, 128, 131, 131, 131, 131, 158, 158, 158, 158, 165, 165, 165, 165, 168, 168, 189, 189, 198, 198, 198, 198, 214, 214, 379, 379, 379, 379, 474, 474, 474, 474, 609, 609, 611, 611, 707, 707, 707, 707, 744, 744, 771, 771, 957, 957, 957, 957, 1078, 1078, 1229, 1229, 1229, 1229, 1452, 1452, 1452, 1452, 1533, 1533]}, "dispersion_cm-1": {"(ζ, 0, 0)": {"ζ = 0": [0, 0, 0, 58, 86, 99, 99, 107, 107, 111, 113, 115, 119, 124, 124, 129, 129, 133, 139, 145, 156, 156, 157, 165, 169, 173, 184, 184, 186, 191, 193, 196, 200, 200, 202, 244, 376, 381, 387, 387, 470, 470, 472, 472, 607, 607, 609, 610, 698, 698, 715, 715, 720, 756, 772, 772, 956, 957, 962, 962, 1079, 1079, 1204, 1204, 1226, 1273, 1427, 1440, 1440, 1513, 1538, 1548], "ζ = 3/4*": [50, 67, 80, 86, 86, 91, 100, 102, 103, 107, 112, 113, 117, 118, 130, 134, 136, 139, 146, 149, 150, 155, 161, 162, 167, 168, 170, 174, 183, 191, 193, 198, 202, 206, 209, 223, 376, 377, 383, 386, 472, 473, 473, 474, 605, 610, 611, 614, 698, 699, 714, 715, 720, 758, 771, 772, 955, 956, 959, 960, 1079, 1079, 1203, 1205, 1241, 1264, 1430, 1433, 1468, 1494, 1526, 1550], "ζ = 3/2": [47, 67, 72, 78, 82, 94, 95, 106, 107, 111, 113, 117, 121, 122, 125, 127, 137, 137, 148, 150, 154, 162, 163, 163, 163, 165, 171, 178, 179, 191, 194, 198, 199, 204, 208, 223, 374, 380, 382, 387, 471, 473, 473, 475, 607, 609, 611, 613, 698, 699, 714, 715, 720, 758, 771, 772, 955, 957, 958, 961, 1078, 1078, 1204, 1205, 1232, 1271, 1431, 1432, 1467, 1493, 1530, 1550]}, "(ζ, ζ, 0)": {"ζ = 0": [0, 0, 0, 58, 86, 99, 99, 107, 107, 111, 113, 115, 119, 124, 124, 129, 129, 133, 139, 145, 156, 156, 157, 165, 169, 173, 184, 184, 186, 191, 193, 196, 200, 200, 202, 244, 376, 381, 387, 387, 470, 470, 472, 472, 607, 607, 609, 610, 698, 698, 715, 715, 720, 756, 772, 772, 956, 957, 962, 962, 1079, 1079, 1204, 1204, 1226, 1273, 1427, 1440, 1440, 1513, 1538, 1548], "ζ = 1/3*": [36, 50, 75, 83, 86, 89, 95, 104, 107, 108, 109, 117, 120, 124, 125, 131, 134, 134, 143, 147, 154, 154, 158, 166, 167, 170, 173, 179, 179, 195, 197, 197, 200, 206, 214, 218, 375, 381, 381, 387, 471, 473, 473, 475, 607, 608, 611, 612, 698, 699, 714, 715, 720, 757, 771, 772, 955, 956, 959, 961, 1079, 1079, 1204, 1205, 1230, 1271, 1429, 1435, 1458, 1501, 1532, 1550], "ζ = 1/2": [47, 67, 72, 78, 82, 94, 95, 106, 107, 111, 113, 117, 121, 122, 125, 127, 137, 137, 148, 150, 154, 162, 163, 163, 163, 165, 171, 178, 179, 191, 194, 198, 199, 204, 208, 223, 374, 380, 382, 387, 471, 473, 473, 475, 607, 609, 611, 613, 698, 699, 714, 715, 720, 758, 771, 772, 955, 957, 958, 961, 1078, 1078, 1204, 1205, 1232, 1271, 1431, 1432, 1467, 1493, 1530, 1550]}, "(0, 0, ζ)": {"ζ = 0": [0, 0, 0, 58, 90, 99, 99, 107, 107, 111, 111, 115, 119, 124, 124, 129, 129, 133, 133, 150, 156, 156, 157, 165, 171, 173, 184, 184, 186, 191, 191, 200, 200, 202, 202, 255, 376, 376, 387, 387, 470, 470, 472, 472, 607, 607, 609, 610, 698, 698, 715, 715, 747, 756, 772, 772, 956, 956, 962, 962, 1079, 1079, 1204, 1204, 1226, 1226, 1427, 1427, 1440, 1440, 1538, 1548], "ζ = 3/4*": [74, 74, 78, 78, 83, 87, 93, 104, 108, 108, 112, 112, 118, 118, 126, 130, 130, 138, 138, 149, 154, 159, 159, 166, 166, 168, 177, 178, 178, 194, 196, 196, 201, 201, 206, 238, 376, 376, 385, 385, 471, 471, 473, 473, 603, 609, 610, 617, 701, 701, 712, 712, 728, 758, 771, 773, 957, 957, 959, 959, 1078, 1079, 1206, 1206, 1244, 1244, 1429, 1429, 1472, 1472, 1527, 1548], "ζ = 3/2": [79, 79, 79, 79, 86, 86, 92, 92, 108, 108, 108, 108, 128, 128, 131, 131, 131, 131, 158, 158, 158, 158, 165, 165, 165, 165, 168, 168, 189, 189, 198, 198, 198, 198, 214, 214, 379, 379, 379, 379, 474, 474, 474, 474, 609, 609, 611, 611, 707, 707, 707, 707, 744, 744, 771, 771, 957, 957, 957, 957, 1078, 1078, 1229, 1229, 1229, 1229, 1452, 1452, 1452, 1452, 1533, 1533]}}, "density_of_states": {"bin_width_cm-1": 100, "percent_of_modes": [10, 35, 5, 6, 6, 0, 7, 10, 0, 6, 3, 0, 6, 0, 5, 3]}, "mean_frequency_cm-1": 507, "mean_frequency_by_element_cm-1": {"K": 136, "B": 902, "O": 496}, "debye_temperature_of_the_mean_frequency_K": 973, "widest_gap_cm-1": 182, "branch_groups": [{"branches": 36, "range_cm-1": [0, 255], "kinetic_energy_percent": {"K": 50, "O": 43}}, {"branches": 4, "range_cm-1": [374, 387], "kinetic_energy_percent": {"O": 97}}, {"branches": 4, "range_cm-1": [470, 475], "kinetic_energy_percent": {"O": 79, "B": 21}}, {"branches": 4, "range_cm-1": [603, 617], "kinetic_energy_percent": {"O": 69, "B": 31}}, {"branches": 6, "range_cm-1": [698, 758], "kinetic_energy_percent": {"B": 81, "O": 19}}, {"branches": 2, "range_cm-1": [771, 773], "kinetic_energy_percent": {"O": 100}}, {"branches": 4, "range_cm-1": [955, 962], "kinetic_energy_percent": {"O": 85, "B": 15}}, {"branches": 2, "range_cm-1": [1078, 1079], "kinetic_energy_percent": {"B": 51, "O": 49}}, {"branches": 4, "range_cm-1": [1203, 1273], "kinetic_energy_percent": {"B": 66, "O": 34}}, {"branches": 4, "range_cm-1": [1427, 1513], "kinetic_energy_percent": {"B": 70, "O": 30}}, {"branches": 2, "range_cm-1": [1523, 1550], "kinetic_energy_percent": {"B": 73, "O": 27}}], "zero_point_energy_meV_per_atom": 94.4, "vibrational_free_energy_meV_per_atom": {"50 K": 94, "100 K": 92, "200 K": 81, "298 K": 63, "600 K": -23, "1000 K": -187}, "vibrational_entropy_J_per_K_mol_atoms": {"50 K": 1.9, "100 K": 6.6, "200 K": 14.5, "298 K": 20.4, "600 K": 33.6, "1000 K": 44.9}, "isochoric_heat_capacity_J_per_K_mol_atoms": {"50 K": 4.3, "100 K": 9.2, "200 K": 13.6, "298 K": 16.3, "600 K": 21.0, "1000 K": 23.2}, "isochoric_specific_heat_at_298_K_J_per_g_K": 0.797, "mean_on_site_force_constant_N_per_m": {"K": 48, "B": 648, "O": 380}, "rms_displacement_along_one_axis_at_298_K_Å": {"K": 0.13, "B": 0.114, "O": 0.132}, "rms_displacement_along_one_axis_at_0_K_Å": {"K": 0.06, "B": 0.059, "O": 0.067}, "rms_displacement_by_axis_at_298_K_Å": {"K": {"c": 0.139, "perpendicular to c": 0.125}, "B": {"c": 0.138, "perpendicular to c": 0.099}, "O": {"c": 0.174, "perpendicular to c": 0.105}}}, "measured": ["The measured heat capacity is 16.68 J/(K·mol of atoms), at 298.15 K (quoted by the CRC Handbook of Chemistry and Physics, 2000).", "The measured standard entropy is 20 J/(K·mol of atoms), at 298.15 K (quoted by the CRC Handbook of Chemistry and Physics, 2000).", "A measured heat capacity is at constant pressure, and so tends to lie above one at constant volume. It also includes any share of the spins and of the conduction electrons.", "A measured entropy includes any share of the spins and of the conduction electrons, and what expansion adds, which a value at a fixed volume leaves out.", "Measured: heat capacity 66.7 J/(mol K) (298.15 K).", "Measured: standard entropy 79.98 J/(mol K), or 20 J/(K·mol of atoms) (single crystal, 298.15 K, adiabatic calorimetry).", "Measured: standard entropy 79.98 J/(mol K) (298 K)."], "ground_state": {"method": "r²SCAN", "program": "dft", "energy_above_hull_meV_per_atom": 0, "magnetic_order": "none"}, "notes_on_the_results": {"notes": ["The optical frequencies at Γ are without the shift of the longitudinal modes, which takes none above the highest.", "The zone's boundary is listed only where a wave doubles the cell. The softest mode there has 51% of its kinetic energy on K and 41% on O, and moves the atoms mostly along c. O moves furthest."]}, "run_times": {"this_property": ["r²SCAN single point, 17 runs (24 atoms, 32 k-points): 16 to 28 s each on 4 vCPUs, summing to 6.7 min.", "r²SCAN single point, 44 runs (48 atoms, 16 k-points): 13 to 20 s each on 16 vCPUs (AMD EPYC), summing to 11 min.", "r²SCAN DFPT permittivity and Born charges with their ground state (24 atoms, 28 k-points, further k-points of its own for the field's response): 17 s on 16 vCPUs (AMD EPYC).", "phonopy, phonon spectrum and thermal properties from given force constants (24 atoms): 6 s on 4 vCPUs (AMD EPYC).", "phonopy, phonon density of states from given force constants (24 atoms): 3 s on 4 vCPUs (AMD EPYC).", "phonopy, phonon dispersion from given force constants (24 atoms): 2 s on 4 vCPUs (AMD EPYC).", "Together these used 3.5 vCPU-hours."]}}